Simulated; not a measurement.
{"formula": "C15H13ClI2N2O3", "space_group": "P-1", "property": "orbital make-up of the electronic states", "method": {"name": "r²SCAN+rVV10, with Löwdin's projections of the states", "program": "our DFT code", "known_error": "In our tests on 61 crystals, our DFT code and VASP agreed within 0.05 eV on a centre and 1 point on a share nine times in ten, but another choice of orbitals often changes a share by 10 to 60% of itself, and typically moves a centre by 0.1 eV, or by 0.3 for an early metal's d and 0.7 for a metal's p."}, "notes": ["Our DFT code projects the states on free atoms' orbitals, made orthogonal by Löwdin's method, and our own script averages over energy, so counts and shares are approximate.", "A shell's centre is the mean energy of the middle 80% of its filled states, over all its element's atoms, and its marks are the means around their 10% and 90% points. Its count includes its share of the bonds, so a formally empty shell has one too.", "Energies are from the valence-band top, and states are counted down to −12 eV. A shell may have gaps between its marks, so its centre is a mean and needn't be a level. Weight in a distant band can pull a mark far out, and the centre too.", "The shares of the highest filled and the lowest empty state are means over any states that are degenerate with them. Those within 0.3 eV can differ, since a flatter band nearby can outweigh that state.", "The rest of the states lies in shells that aren't named, such as most elements' outer s, or in no orbital, as between the atoms.", "These states are calculated without spin–orbit coupling, which would split I 5p.", "The remaining notes are on the crystal's structure and ground state.", "In a crystal of molecules, the gap in r²SCAN+rVV10 was typically 35 to 45% narrower than by G₀W₀ in our tests."], "caution": "Some of these results are doubtful; see the notes after them.", "structure": {"cell": {"a": 9.247, "b": 8.929, "c": 11.423, "alpha": 96.58, "beta": 112.99, "gamma": 100.45}, "sites": [["C", "2i", 0.0351, 0.0652, 0.2122], ["C", "2i", 0.0617, 0.5766, 0.2333], ["C", "2i", 0.0514, 0.1572, 0.1262], ["C", "2i", 0.087, 0.3874, 0.416], ["C", "2i", 0.0685, 0.6021, 0.671], ["C", "2i", 0.0758, 0.5042, 0.7591], ["C", "2i", 0.1033, 0.2909, 0.5114], ["C", "2i", 0.1713, 0.9535, 0.4093], ["C", "2i", 0.1749, 0.0438, 0.3092], ["C", "2i", 0.2129, 0.5634, 0.3185], ["C", "2i", 0.2264, 0.4719, 0.4101], ["C", "2i", 0.2025, 0.227, 0.1333], ["C", "2i", 0.3279, 0.113, 0.3173], ["C", "2i", 0.3408, 0.2036, 0.2293], ["C", "2i", 0.397, 0.045, 0.8496], ["H", "2i", 0.0515, 0.6493, 0.1622], ["H", "2i", 0.085, 0.985, 0.7959], ["H", "2i", 0.087, 0.111, 0.665], ["H", "2i", 0.2243, 0.2885, 0.5799], ["H", "2i", 0.1724, 0.7398, 0.5981], ["H", "2i", 0.2116, 0.2999, 0.0657], ["H", "2i", 0.3062, 0.0137, 0.6573], ["H", "2i", 0.3437, 0.4621, 0.4777], ["H", "2i", 0.3534, 0.9249, 0.8552], ["H", "2i", 0.3903, 0.1243, 0.9265], ["H", "2i", 0.4344, 0.0947, 0.3933], ["H", "2i", 0.4593, 0.2585, 0.2358], ["H", "2i", 0.4765, 0.9352, 0.1363], ["O", "2i", 0.2053, 0.6803, 0.6704], ["O", "2i", 0.2983, 0.0788, 0.7286], ["O", "2i", 0.2967, 0.9465, 0.4996], ["N", "2i", 0.0229, 0.8767, 0.3992], ["N", "2i", 0.0274, 0.788, 0.4876], ["I", "2i", 0.3022, 0.4739, 0.8777], ["I", "2i", 0.4183, 0.6823, 0.301], ["Cl", "2i", 0.1218, 0.8125, 0.9926]], "relaxed_in": "r²SCAN+rVV10", "starting_structure": "a measured one from the Crystallography Open Database"}, "values": {"filled_shells": {"C 2p": {"electrons_per_atom": 2.6, "centre_eV": -5.34, "lower_mark_eV": -9.5, "upper_mark_eV": -1.5}, "H 1s": {"electrons_per_atom": 0.6, "centre_eV": -6.25, "lower_mark_eV": -10.2, "upper_mark_eV": -3.1}, "O 2p": {"electrons_per_atom": 4.6, "centre_eV": -4.36, "lower_mark_eV": -8.3, "upper_mark_eV": -1.5}, "N 2p": {"electrons_per_atom": 3.3, "centre_eV": -5.83, "lower_mark_eV": -10.7, "upper_mark_eV": -1.3}, "I 5p": {"electrons_per_atom": 4.9, "centre_eV": -1.95, "lower_mark_eV": -4.8, "upper_mark_eV": -0.7}, "Cl 3p": {"electrons_per_atom": 5.1, "centre_eV": -3.61, "lower_mark_eV": -6.8, "upper_mark_eV": -1.6}}, "shares_within_0.3_eV_of_the_valence_band_top_percent": {"C 2p": 45, "I 5p": 32, "O 2p": 14, "N 2p": 9, "the rest": 1}, "shares_within_0.3_eV_of_the_conduction_band_bottom_percent": {"C 2p": 74, "O 2p": 11, "N 2p": 11, "the rest": 4}, "shares_of_the_highest_filled_state_percent": {"C 2p": 42, "I 5p": 29, "N 2p": 15, "O 2p": 14, "the rest": 1}, "shares_of_the_lowest_empty_state_percent": {"C 2p": 76, "O 2p": 11, "N 2p": 9, "H 1s": 1, "the rest": 4}}, "ground_state": {"method": "r²SCAN+rVV10", "program": "our DFT code", "energy_above_hull_meV_per_atom": 311, "magnetic_order": "none"}, "notes_on_the_results": {"notes": ["What a shell has below the lowest energy that is counted, as in the 2s bands of N, O and F, is left out, so its count can be short. That limit may run through a band here, so the marks and centres of H 1s and N 2p may depend on it.", "The remaining notes are on the crystal's structure and ground state.", "Its volume ends 7% smaller than in the measured structure from which it began. The calculation leaves out thermal and zero-point expansion."]}, "run_times": {"this_property": ["Our DFT code, r²SCAN+rVV10 single point with density of states (72 atoms, 3×3×3 k-mesh, 294-point k-mesh for the density of states): 8.7 min on 16 vCPUs (Intel Xeon)."]}}